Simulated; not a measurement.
{"formula": "CsLi2Cd2Cl7", "space_group": "I4/mmm", "property": "orbital make-up of the electronic states", "method": {"name": "r²SCAN+rVV10, with Löwdin's projections of the states", "program": "our DFT code", "known_error": "In our tests on 61 crystals, our DFT code and VASP agreed within 0.05 eV on a centre and 1 point on a share nine times in ten, but another choice of orbitals often changes a share by 10 to 60% of itself, and typically moves a centre by 0.1 eV, or by 0.3 for an early metal's d and 0.7 for a metal's p."}, "notes": ["Our DFT code projects the states on free atoms' orbitals, made orthogonal by Löwdin's method, and our own script averages over energy, so counts and shares are approximate.", "A shell's centre is the mean energy of the middle 80% of its filled states, over all its element's atoms, and its marks are the means around their 10% and 90% points. Its count includes its share of the bonds, so a formally empty shell has one too.", "In our tests against measurement (in arXiv:1505.05245 and arXiv:2007.11150), r²SCAN put the d states of Zn and Cd 1.6 to 3.2 eV too high.", "Energies are from the valence-band top, and states are counted down to −17 eV. A shell may have gaps between its marks, so its centre is a mean and needn't be a level. Weight in a distant band can pull a mark far out, and the centre too.", "The shares of the highest filled and the lowest empty state are means over any states that are degenerate with them. Those within 0.3 eV can differ, since a flatter band nearby can outweigh that state.", "The empty d shell of Cs isn't projected on, so the other atoms' shares take in part of that weight.", "These states are calculated without spin–orbit coupling, which would split Cs 5p.", "The remaining notes are on the crystal's structure and ground state.", "The gap of a halide in r²SCAN+rVV10 is typically 25 to 35% too narrow, by our tests."], "caution": "Some of these results are doubtful; see the notes after them.", "structure": {"cell": {"a": 5.235, "c": 20.722}, "sites": [["Cs", "2a", 0, 0, 0], ["Li", "4d", 0, 0.5, 0.25], ["Cd", "4e", 0, 0, 0.3754], ["Cl", "2b", 0, 0, 0.5], ["Cl", "4e", 0, 0, 0.2514], ["Cl", "8g", 0, 0.5, 0.1264]], "relaxed_in": "r²SCAN+rVV10", "starting_structure": "a calculated one from the Alexandria database"}, "values": {"filled_shells": {"Cs 5p": {"electrons_per_atom": 6.0, "centre_eV": -5.9, "lower_mark_eV": -6.0, "upper_mark_eV": -5.8}, "Cd 4d": {"electrons_per_atom": 10.0, "centre_eV": -6.64, "lower_mark_eV": -7.0, "upper_mark_eV": -6.0}, "Cl 3p": {"electrons_per_atom": 5.7, "centre_eV": -1.36, "lower_mark_eV": -3.2, "upper_mark_eV": -0.4}}, "shares_within_0.3_eV_of_the_valence_band_top_percent": {"Cl 3p": 94, "Cd 4d": 6, "the rest": 1}, "shares_within_0.3_eV_of_the_conduction_band_bottom_percent": {"Cl 3p": 13, "the rest": 87}, "shares_of_the_highest_filled_state_percent": {"Cl 3p": 89, "Cd 4d": 11}, "shares_of_the_lowest_empty_state_percent": {"Cl 3p": 10, "the rest": 90}}, "ground_state": {"method": "r²SCAN+rVV10", "program": "our DFT code", "energy_above_hull_meV_per_atom": 16, "magnetic_order": "none"}, "notes_on_the_results": {"notes": ["The highest energy at which Cs 5p holds most of the states is −5.83 eV, and the next band begins 1.15 eV above that.", "The rest of the states lies in shells that aren't named, such as most elements' outer s, or in no orbital, as between the atoms. At the conduction-band bottom it is so large that the named shells are a poor description. Most metals' empty p shells aren't projected on, so their neighbours' counts and shares take in part of that weight."]}, "run_times": {"this_property": ["Our DFT code, r²SCAN+rVV10 single point with density of states (12 atoms, 5×5×5 k-mesh, 11×11×11 k-mesh for the density of states): 24 s on 16 vCPUs (Intel Xeon)."]}}